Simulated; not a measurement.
{"formula": "TiRuGe", "space_group": "Ima2", "property": "relaxed structure and formation energy", "method": {"name": "r²SCAN", "program": "dft", "known_error": "On alloys and other crystals with few anions or none in our tests, it missed measured formation enthalpies by 0.05 eV per atom and volumes by 1.5% on average. Its competing phases and elements may have used one too. Put on one zero, their energies agreed within 0.13 meV per atom in nine of ten, but about one magnetic run in fifty ended in another state."}, "notes": ["A learned potential took the relaxation's first steps, and DFT finished it. No distortion of lower symmetry was looked for, except any that an order of spins or orbitals brings, so the crystal may be unstable against one.", "The hull is built from a list of measured and predicted phases of these elements, in the same method. Most of those were relaxed by a learned potential and then loosely by DFT, which in a few left the potential's cell as it was.", "In our tests the cohesive energies of 22 transition metals missed by 0.4 eV per atom on average, and a compound carries its elements' errors in proportion.", "The states at the Fermi level are averaged over about 0.1 eV.", "A label such as Ti1 counts that element's sites, in the structure's order.", "The formation energy is relative to ω-Ti (lower in r²SCAN than its usual form), hcp Ru and diamond Ge."], "caution": "Some of these results are doubtful; see the notes after them.", "values": {"formation_energy_eV_per_atom": -0.723, "energy_above_hull_meV_per_atom": 7, "cohesive_energy_eV_per_atom": 5.68, "band_gap_eV": 0.0, "states_at_fermi_level_per_eV_per_atom": 0.3, "unenhanced_sommerfeld_coefficient_mJ_per_K2_per_mol_of_atoms": 0.71, "density_g_per_cm3": 8.28, "volume_Å3_per_atom": 14.82, "magnetic_order": "none", "dimensions_of_bonding": 3, "is_polar": true, "nearest_neighbours_Å": {"Ru–Ge": 2.44, "Ti–Ge": 2.63}, "neighbours": {"Ti1": "5 Ge (2 at 2.65, 2 at 2.68 and 1 at 2.72 Å), 6 Ru (2 at 2.82, 2 at 2.83 and 2 at 3.16 Å) and 3 Ti (1 at 3.23, 1 at 3.35 and 1 at 3.43 Å)", "Ti2": "6 Ge (5 at 2.63 to 2.68 and 1 at 3.16 Å), 6 Ru (2 at 2.82, 2 at 3.14 and 2 at 3.35 Å) and 4 Ti (1 at 3.23, 2 at 3.32 and 1 at 3.43 Å)", "Ti3": "5 Ge (2 at 2.67, 2 at 2.68 and 1 at 2.94 Å), 6 Ru (2 at 2.72, 2 at 2.78 and 2 at 2.86 Å) and 1 Ti at 3.35 Å", "Ru1": "4 Ge at 2.51 Å, 6 Ti (2 at 2.82, 2 at 2.86 and 2 at 3.14 Å) and 2 Ru at 2.87 Å", "Ru2": "4 Ge (1 at 2.44 and 3 at 2.50 Å), 6 Ti at 2.72 to 3.35 Å and 3 Ru (1 at 2.87, 1 at 2.91 and 1 at 3.02 Å)", "Ge1": "6 Ru (2 at 2.44, 2 at 2.50 and 2 at 2.51 Å) and 4 Ti at 2.68 to 3.16 Å", "Ge2": "3 Ru (2 at 2.50 and 1 at 2.51 Å) and 6 Ti at 2.63 to 2.68 Å"}, "shortest_distances_of_other_pairs_Å": {"Ge–Ge": 3.51}, "lowest_mixture_of_other_formulas": [{"formula": "Ru2TiGe", "space_group": "Fm-3m", "share_of_atoms": 0.667, "formation_energy_eV_per_atom": -0.764, "structure_is_from": "the Materials Project"}, {"formula": "Ti5Ge4", "space_group": "Pnma", "share_of_atoms": 0.3, "formation_energy_eV_per_atom": -0.737, "structure_is_from": "the Materials Project"}, {"formula": "Ge", "share_of_atoms": 0.033}], "energy_above_that_mixture_meV_per_atom": 7}, "structure": {"cell": {"a": 7.189, "b": 11.316, "c": 6.558}, "sites": [["Ti", "4b", 0.25, 0.0015, 0], ["Ti", "4b", 0.25, 0.2275, 0.3481], ["Ti", "4b", 0.25, 0.6942, 0.8838], ["Ru", "4a", 0, 0, 0.3311], ["Ru", "8c", 0.04, 0.6259, 0.208], ["Ge", "4b", 0.25, 0.0363, 0.5901], ["Ge", "8c", 0.0059, 0.6673, 0.5802]], "relaxed_in": "r²SCAN", "before_relaxation": {"source": "a calculated one from the Materials Project", "space_group": "Ima2", "cell": {"a": 7.243, "b": 11.458, "c": 6.616}, "sites": [["Ti", "4b", 0.25, 0.0016, 0], ["Ti", "4b", 0.25, 0.2227, 0.355], ["Ti", "4b", 0.25, 0.6952, 0.8831], ["Ru", "4a", 0, 0, 0.328], ["Ru", "8c", 0.0384, 0.6269, 0.2069], ["Ge", "4b", 0.25, 0.0318, 0.5897], ["Ge", "8c", 0.0039, 0.6676, 0.5792]]}}, "notes_on_the_results": {"notes": ["Learned potentials relaxed some other structures of this formula and put them higher, and DFT didn't calculate them, so one may still be lower. The nearest is in space group P-62m, and is estimated to lie about 45 meV per atom higher.", "The relaxed crystal is itself among the listed phases, one from the Materials Project, and the Materials Project or the COD lists a sample in its space group.", "No lower state came from starting with parallel or opposed spins.", "It has no gap, as the valence and conduction bands overlap, by at least 0.46 eV."]}, "run_times": {"relaxation_and_ground_state": ["r²SCAN single point, 2 runs (18 atoms): 28 s (128 k-points, light settings) and 38 s (32 k-points, spin-polarised) on 4 vCPUs (AMD EPYC).", "r²SCAN single point, 9 runs: from 12 s (18 atoms, 128 k-points, spin-polarised, light settings) to 94 s (36 atoms, 64 k-points, spin-polarised, light settings) on 16 vCPUs (AMD EPYC), summing to 5.6 min.", "r²SCAN relaxation (18 atoms, 144 k-points, 6 steps): 28 s on 16 vCPUs (AMD EPYC).", "r²SCAN single point with band energies, 4 runs (18 atoms, 180 k-points): from 11 s (bands at 20 k-points) to 77 s (bands at 465 k-points) on 16 vCPUs (AMD EPYC), summing to 2.5 min.", "Together these used 2.4 vCPU-hours."]}}